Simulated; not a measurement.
{"formula": "LiGe2N3", "space_group": "Cmc2_1", "property": "infrared spectrum", "method": {"name": "r²SCAN, from the harmonic vibrations at Γ and the Born charges", "program": "dft", "known_error": "In our tests of r²SCAN on 200 measured infrared and Raman lines of 41 crystals, half of the frequencies were within 1.6% and nine in ten within 7%, soft ones worst, but no intensity was compared with a measurement."}, "notes": ["By symmetry, the optical modes are 8A2, seen in Raman spectra alone; and 9A1 + 7B1 + 9B2, seen in both Raman and infrared spectra.", "Only a few kinds of bond are examined in naming a mode's motion, so it may also stretch others.", "The lines are at their harmonic, transverse frequencies. Stability away from Γ wasn't calculated. Intensities are areas, averaged over directions and for a mole of the formula as it's written. A relative one has the largest as 100, and is null where symmetry forbids the line. Brackets give the direction of the field that is absorbed. Only the main shares of the kinetic energy are given.", "The remaining notes are on the crystal's structure and ground state.", "The gap in r²SCAN is typically 20 to 30% too narrow, by our tests."], "caution": "Some of these results are doubtful; see the notes after them.", "values": {"infrared_active_lines": 25, "strongest_line_cm-1": 665, "its_intensity_km_per_mol": 1053, "total_intensity_km_per_mol": 5433, "highest_polar_longitudinal_frequency_cm-1": 957, "lines": [{"frequency_cm-1": 166, "symmetry": "A1 (∥ c)", "relative_intensity": 0, "raman_active": true, "kinetic_energy": "Ge 79%, N 18%"}, {"frequency_cm-1": 169, "symmetry": "A2", "relative_intensity": null, "raman_active": true, "kinetic_energy": "Ge 83%, N 15%"}, {"frequency_cm-1": 242, "symmetry": "B1 (∥ a)", "relative_intensity": 0, "raman_active": true, "kinetic_energy": "Ge 95%"}, {"frequency_cm-1": 243, "symmetry": "A2", "relative_intensity": null, "raman_active": true, "kinetic_energy": "Ge 95%"}, {"frequency_cm-1": 276, "symmetry": "B2 (∥ b)", "relative_intensity": 3, "raman_active": true, "kinetic_energy": "Ge 80%, N 17%"}, {"frequency_cm-1": 277, "symmetry": "A2", "relative_intensity": null, "raman_active": true, "kinetic_energy": "Ge 81%, N 17%"}, {"frequency_cm-1": 305, "symmetry": "B2 (∥ b)", "relative_intensity": 2, "raman_active": true, "kinetic_energy": "Ge 51%, N 34%"}, {"frequency_cm-1": 306, "symmetry": "A1 (∥ c)", "relative_intensity": 2, "raman_active": true, "kinetic_energy": "Ge 46%, N 36%, Li 18%"}, {"frequency_cm-1": 327, "symmetry": "B1 (∥ a)", "relative_intensity": 3, "raman_active": true, "kinetic_energy": "Ge 93%"}, {"frequency_cm-1": 329, "symmetry": "A1 (∥ c)", "relative_intensity": 1, "raman_active": true, "kinetic_energy": "Ge 40%, N 36%, Li 23%"}, {"frequency_cm-1": 335, "symmetry": "B2 (∥ b)", "relative_intensity": 0, "raman_active": true, "kinetic_energy": "N 63%, Li 22%"}, {"frequency_cm-1": 374, "symmetry": "A1 (∥ c)", "relative_intensity": 0, "raman_active": true, "kinetic_energy": "N 69%, Ge 16%"}, {"frequency_cm-1": 380, "symmetry": "A2", "relative_intensity": null, "raman_active": true, "kinetic_energy": "Li 95%"}, {"frequency_cm-1": 389, "symmetry": "B1 (∥ a)", "relative_intensity": 7, "raman_active": true, "kinetic_energy": "Li 94%"}, {"frequency_cm-1": 399, "symmetry": "A1 (∥ c)", "relative_intensity": 38, "raman_active": true, "kinetic_energy": "Li 50%, N 44%"}, {"frequency_cm-1": 422, "symmetry": "B2 (∥ b)", "relative_intensity": 9, "raman_active": true, "kinetic_energy": "Li 83%"}, {"frequency_cm-1": 433, "symmetry": "A2", "relative_intensity": null, "raman_active": true, "kinetic_energy": "N 78%, Ge 21%"}, {"frequency_cm-1": 444, "symmetry": "B1 (∥ a)", "relative_intensity": 44, "raman_active": true, "kinetic_energy": "N 85%, Ge 15%"}, {"frequency_cm-1": 445, "symmetry": "B2 (∥ b)", "relative_intensity": 15, "raman_active": true, "kinetic_energy": "N 67%, Ge 32%"}, {"frequency_cm-1": 458, "symmetry": "A1 (∥ c)", "relative_intensity": 8, "raman_active": true, "kinetic_energy": "Li 87%"}, {"frequency_cm-1": 467, "symmetry": "B2 (∥ b)", "relative_intensity": 5, "raman_active": true, "kinetic_energy": "Li 68%, N 21%"}, {"frequency_cm-1": 603, "symmetry": "B2 (∥ b)", "relative_intensity": 44, "raman_active": true, "kinetic_energy": "N 80%, Ge 15%"}, {"frequency_cm-1": 605, "symmetry": "A1 (∥ c)", "relative_intensity": 20, "raman_active": true, "kinetic_energy": "N 78%, Ge 21%", "motion": "stretches Ge–N"}, {"frequency_cm-1": 665, "symmetry": "A1 (∥ c)", "relative_intensity": 100, "raman_active": true, "kinetic_energy": "N 88%", "motion": "stretches Ge–N"}, {"frequency_cm-1": 701, "symmetry": "B1 (∥ a)", "relative_intensity": 63, "raman_active": true, "kinetic_energy": "N 92%", "motion": "stretches Ge–N"}, {"frequency_cm-1": 710, "symmetry": "B2 (∥ b)", "relative_intensity": 80, "raman_active": true, "kinetic_energy": "N 90%", "motion": "stretches Ge–N"}, {"frequency_cm-1": 723, "symmetry": "A2", "relative_intensity": null, "raman_active": true, "kinetic_energy": "N 96%", "motion": "stretches Ge–N"}, {"frequency_cm-1": 746, "symmetry": "A1 (∥ c)", "relative_intensity": 6, "raman_active": true, "kinetic_energy": "N 96%", "motion": "stretches Ge–N"}, {"frequency_cm-1": 764, "symmetry": "A2", "relative_intensity": null, "raman_active": true, "kinetic_energy": "N 93%", "motion": "stretches Ge–N"}, {"frequency_cm-1": 781, "symmetry": "B2 (∥ b)", "relative_intensity": 0, "raman_active": true, "kinetic_energy": "N 98%", "motion": "stretches Ge–N"}, {"frequency_cm-1": 782, "symmetry": "B1 (∥ a)", "relative_intensity": 19, "raman_active": true, "kinetic_energy": "N 96%", "motion": "stretches Ge–N"}, {"frequency_cm-1": 878, "symmetry": "A2", "relative_intensity": null, "raman_active": true, "kinetic_energy": "N 94%", "motion": "stretches Ge–N"}, {"frequency_cm-1": 880, "symmetry": "B1 (∥ a)", "relative_intensity": 47, "raman_active": true, "kinetic_energy": "N 94%", "motion": "stretches Ge–N"}]}, "structure": {"cell": {"a": 9.542, "b": 5.514, "c": 5.046}, "sites": [["Li", "4a", 0, 0.158, 0], ["Ge", "8b", 0.1635, 0.3332, 0.4952], ["N", "4a", 0, 0.2016, 0.5971], ["N", "8b", 0.1874, 0.3518, 0.1269]], "relaxed_in": "r²SCAN", "starting_structure": "a calculated one from the Materials Project"}, "ground_state": {"method": "r²SCAN", "program": "dft", "energy_above_hull_meV_per_atom": 0, "magnetic_order": "none"}, "notes_on_the_results": {"notes": ["The second strongest line, at 710 cm⁻¹, is 80% as strong as the strongest, so a small error could make them change places.", "The Born charges, as means over directions and each element's atoms, are 1.01 for Li, 3.24 for Ge and −2.50 for N. A line's dipole needn't follow from the mean Born charges, since their principal values run from −3.26 to −1.77 for N."]}, "run_times": {"this_property": ["r²SCAN DFPT Γ-point phonons, permittivity and Born charges with their ground state (12 atoms, 72 k-points, further k-points of its own for the field's response): 22 s on 16 vCPUs (AMD EPYC)."]}}